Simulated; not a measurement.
{"formula": "Rb2Ni2PuS4", "space_group": "C2/m", "property": "relaxed structure and formation energy", "method": {"name": "r²SCAN", "program": "dft", "known_error": "On compounds of Pa to Cm in our tests, with or without rVV10, it missed over 50 measured formation enthalpies by 0.07 to 0.08 eV per atom and 147 volumes by 2.2% on average."}, "notes": ["A learned potential took the relaxation's first steps, and DFT finished it. No distortion of lower symmetry was looked for, except any that an order of spins or orbitals brings, so the crystal may be unstable against one.", "The values with spin–orbit coupling rest on a further run, with no atom moved and the spins started along c. All the others leave it out. With Pa to Cm we haven't tested the coupling's effect on the formation energy against measurement, and it can differ much between functionals and between programs.", "The hull is built from a list of measured and predicted phases of these elements, in the same method. Most of those were relaxed by a learned potential and then loosely by DFT, which in a few left the potential's cell as it was.", "In our tests the cohesive energies of 22 transition metals missed by 0.4 eV per atom on average, and a compound carries its elements' errors in proportion.", "In our tests the cohesive energies of Th to Cm missed by up to 1 eV per atom.", "The density takes Pu's mass number as 244.", "The states at the Fermi level are averaged over about 0.1 eV.", "A label such as S1 counts that element's sites, in the structure's order.", "Our list of phases has no other structure of this formula, so none was compared.", "A partly filled 5f shell has several states in r²SCAN, and a calculation can end in one that is up to 0.1 eV per atom above the lowest, with another gap and another ranking of the magnetic orders. In our tests, r²SCAN's volumes for metals with moments on plutonium ran from 6% too small to 10% too large.", "The moments on plutonium are the spins alone, without the orbital moment, which opposes the spin and is usually as large or larger. The real moments on plutonium, and their order, may be quite different, and in many such metals they vanish. With five 5f electrons plutonium's real moment is about 1 μB at most, and with six it is zero, so a larger spin here doesn't mean a larger real moment.", "Plutonium has no stable isotope, so this crystal is radioactive.", "DFT can miss strong correlation in the 5f bands of plutonium, so the real states at the Fermi level may be quite different.", "r²SCAN can give a metal moments that are too large, or that the real one lacks, and can choose the wrong order."], "caution": "Some of these results are doubtful; see the notes after them.", "values": {"formation_energy_eV_per_atom": -1.278, "energy_above_hull_meV_per_atom": 36, "cohesive_energy_eV_per_atom": 4.15, "band_gap_eV": 0.0, "states_at_fermi_level_per_eV_per_atom": 0.39, "unenhanced_sommerfeld_coefficient_mJ_per_K2_per_mol_of_atoms": 0.91, "density_g_per_cm3": 5.21, "volume_Å3_per_atom": 23.4, "magnetic_order": "ferrimagnetic", "kind_of_order_is_decided_in_this_method": false, "net_moment_μB_per_formula_unit": 2.0, "formation_energy_with_spin_orbit_eV_per_atom": -1.276, "band_gap_with_spin_orbit_eV": 0.0, "states_at_fermi_level_with_spin_orbit_per_eV_per_atom": 0.47, "dimensions_of_bonding": 3, "is_polar": false, "nearest_neighbours_Å": {"Ni–S": 2.28, "Pu–S": 2.74, "Rb–S": 3.33}, "neighbours": {"Rb": "7 S at 3.33 to 3.56 Å", "Ni": "4 S (1 at 2.28, 1 at 2.31 and 2 at 2.33 Å) and 2 Ni at 2.70 Å [NiS₄ tetrahedron, angles 106 to 116°]", "Pu": "6 S (4 at 2.74 and 2 at 2.75 Å) [PuS₆ octahedron, angles 85 to 95°]", "S1": "3 Ni (1 at 2.28 and 2 at 2.33 Å), 1 Pu at 2.75 Å and 3 Rb (2 at 3.35 and 1 at 3.56 Å)", "S2": "1 Ni at 2.31 Å, 2 Pu at 2.74 Å and 4 Rb (2 at 3.33 and 2 at 3.47 Å)"}, "shortest_distances_of_other_pairs_Å": {"Ni–Pu": 3.36, "Rb–Ni": 3.67, "Rb–Rb": 3.69, "Pu–Pu": 3.95}, "lowest_mixture_of_other_formulas": [{"formula": "Rb2Ni3S4", "space_group": "Fmmm", "share_of_atoms": 0.5, "formation_energy_eV_per_atom": -0.878, "structure_is_from": "the Materials Project"}, {"formula": "RbPuS2", "space_group": "R-3m", "share_of_atoms": 0.444, "formation_energy_eV_per_atom": -1.969, "structure_is_by_analogy": true}, {"formula": "Ni", "share_of_atoms": 0.056}], "energy_above_that_mixture_meV_per_atom": 36}, "structure": {"cell": {"a": 14.525, "b": 3.948, "c": 7.793, "beta": 109.54}, "sites": [["Rb", "4i", 0.1338, 0, 0.5543], ["Ni", "4i", 0.3154, 0, 0.0135], ["Pu", "2a", 0, 0, 0], ["S", "4i", 0.2002, 0, 0.1536], ["S", "4i", 0.472, 0, 0.2222]], "relaxed_in": "r²SCAN", "before_relaxation": {"source": "a calculated one from the Alexandria database", "space_group": "C2/m", "cell": {"a": 14.359, "b": 3.913, "c": 7.803, "beta": 108.94}, "sites": [["Rb", "4i", 0.136, 0, 0.5589], ["Ni", "4i", 0.3169, 0, 0.0134], ["Pu", "2a", 0, 0, 0], ["S", "4i", 0.198, 0, 0.1514], ["S", "4i", 0.4743, 0, 0.2191]]}}, "notes_on_the_results": {"notes": ["Through its 4 S, Ni shares edges with 2 Ni and 2 Pu, and corners with 2 Ni (Ni–S–Ni 116°) and 1 Pu. Through its 6 S, Pu shares edges with 4 Ni and 2 Pu, and corners with 2 Ni. That count leaves out Rb.", "The formation energy is relative to bcc Rb, ferromagnetic fcc Ni, distorted δ-Pu (not its usual form, antiferromagnetic in r²SCAN, unlike the real metal) and orthorhombic S₈.", "The magnetic order is undecided, since the lowest states are too close to rank with confidence."]}, "run_times": {"relaxation_and_ground_state": ["The learned potential PET-OMat, first guess at the structure, which DFT may not use (9 atoms): 7 s on 4 vCPUs (AMD EPYC).", "r²SCAN single point (9 atoms, 60 k-points, spin-polarised): 4.3 min on 4 vCPUs (Intel Xeon).", "r²SCAN single point, 15 runs (spin-polarised): from 19 s (9 atoms, 160 k-points, light settings) to 6.2 min (18 atoms, 80 k-points, light settings) on 16 vCPUs, summing to 22 min.", "r²SCAN relaxation, 2 runs (spin-polarised): 76 s (9 atoms, 200 k-points, 7 steps) and 2.4 min (18 atoms, 120 k-points, 2 steps) on 16 vCPUs.", "r²SCAN single point with band energies, 2 runs (9 atoms, 480 k-points, spin-polarised): 87 s (bands at 333 k-points) and 98 s (bands at 56 k-points) on 16 vCPUs (Intel Xeon).", "r²SCAN single point with density of states (9 atoms, 96 k-points, 768-point k-mesh for the density of states, spin-polarised): 47 s on 16 vCPUs (Intel Xeon).", "r²SCAN+SOC single point with density of states (9 atoms, 96 k-points, 768-point k-mesh for the density of states): 1.9 min on 16 vCPUs (AMD EPYC).", "Together these used 8.7 vCPU-hours."]}}